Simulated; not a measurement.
{"formula": "Nb4W3Mn", "space_group": "P4/mmm", "property": "relaxed structure and formation energy", "method": {"name": "r²SCAN", "program": "dft", "known_error": "On magnetic metals in our tests, it missed measured formation enthalpies by 0.08 eV per atom and volumes by 2% on average. Its competing phases and elements may have used any of our builds. Put on one zero, their energies agreed within 0.13 meV per atom in nine of ten, but about one magnetic run in fifty ended in another state."}, "notes": ["A learned potential took the relaxation's first steps, and DFT finished it. No distortion of lower symmetry was looked for, except any that an order of spins or orbitals brings, so the crystal may be unstable against one.", "The values with spin–orbit coupling rest on a further run, with no atom moved and the spins started along c. All the others leave it out.", "The hull is built from a list of measured and predicted phases of these elements, in the same method. Most of those were relaxed by a learned potential and then loosely by DFT, which in a few left the potential's cell as it was.", "In our tests the cohesive energies of 22 transition metals missed by 0.4 eV per atom on average, and a compound carries its elements' errors in proportion.", "The states at the Fermi level are averaged over about 0.1 eV.", "A label such as Nb1 counts that element's sites, in the structure's order.", "The formation energy is relative to bcc Nb, bcc W and antiferromagnetic δ-Mn (lower in r²SCAN than its usual form).", "Our list of phases has no other structure of this formula, so none was compared.", "r²SCAN can give a metal moments that are too large, or that the real one lacks, and can choose the wrong order."], "values": {"formation_energy_eV_per_atom": 0.003, "energy_above_hull_meV_per_atom": 54, "cohesive_energy_eV_per_atom": 6.6, "band_gap_eV": 0.0, "states_at_fermi_level_per_eV_per_atom": 0.65, "unenhanced_sommerfeld_coefficient_mJ_per_K2_per_mol_of_atoms": 1.54, "density_g_per_cm3": 12.31, "volume_Å3_per_atom": 16.49, "magnetic_order": "antiferromagnetic", "kind_of_order_is_decided_in_this_method": true, "net_moment_μB_per_formula_unit": 0.0, "formation_energy_with_spin_orbit_eV_per_atom": 0.013, "band_gap_with_spin_orbit_eV": 0.0, "states_at_fermi_level_with_spin_orbit_per_eV_per_atom": 0.62, "dimensions_of_bonding": 3, "is_polar": false, "nearest_neighbours_Å": {"Nb–Mn": 2.75, "Nb–W": 2.77}, "neighbours": {"Nb1": "8 W at 2.79 Å and 6 Nb (1 at 3.20, 4 at 3.22 and 1 at 3.24 Å)", "Nb2": "4 Mn at 2.75 Å, 4 W at 2.77 Å and 6 Nb (1 at 3.10, 1 at 3.20 and 4 at 3.22 Å)", "W1": "8 Nb at 2.79 Å and 6 W (4 at 3.22 and 2 at 3.24 Å)", "W2": "8 Nb (4 at 2.77 and 4 at 2.79 Å), 1 Mn at 3.13 Å and 5 W (4 at 3.22 and 1 at 3.24 Å)", "Mn": "8 Nb at 2.75 Å, 2 W at 3.13 Å and 4 Mn at 3.22 Å"}, "lowest_mixture_of_other_formulas": [{"formula": "NbW", "space_group": "Fd-3m", "share_of_atoms": 0.75, "formation_energy_eV_per_atom": -0.058, "structure_is_from": "OQMD"}, {"formula": "NbMn2", "space_group": "Ama2", "share_of_atoms": 0.188, "formation_energy_eV_per_atom": -0.037}, {"formula": "Nb", "share_of_atoms": 0.062}], "energy_above_that_mixture_meV_per_atom": 54}, "structure": {"cell": {"a": 3.216, "c": 12.751}, "sites": [["Nb", "2g", 0, 0, 0.127], ["Nb", "2g", 0, 0, 0.3783], ["W", "1c", 0.5, 0.5, 0], ["W", "2h", 0.5, 0.5, 0.2543], ["Mn", "1d", 0.5, 0.5, 0.5]], "relaxed_in": "r²SCAN", "before_relaxation": {"source": "a calculated one from the Alexandria database", "space_group": "P4/mmm", "cell": {"a": 3.207, "c": 12.849}, "sites": [["Nb", "2g", 0, 0, 0.1284], ["Nb", "2g", 0, 0, 0.3826], ["W", "1c", 0.5, 0.5, 0], ["W", "2h", 0.5, 0.5, 0.2551], ["Mn", "1d", 0.5, 0.5, 0.5]]}}, "run_times": {"relaxation_and_ground_state": ["The learned potential PET-OMat, first guess at the structure, which DFT may not use (8 atoms): 10 s on 4 vCPUs (AMD EPYC).", "r²SCAN single point, 5 runs (spin-polarised): from 16 s (8 atoms, 64 k-points) to 54 s (8 atoms, 256 k-points, light settings) on 4 vCPUs (AMD EPYC), summing to 3.2 min.", "r²SCAN single point (32 atoms, 64 k-points, spin-polarised, light settings): 91 s on 16 vCPUs (AMD EPYC).", "r²SCAN relaxation, 2 runs (spin-polarised): 14 s (8 atoms, 256 k-points, 6 steps) and 17 s (16 atoms, 128 k-points, 4 steps) on 16 vCPUs (AMD EPYC).", "r²SCAN relaxation (8 atoms, 256 k-points, 6 steps): 14 s on 4 vCPUs (AMD EPYC).", "r²SCAN single point, 6 runs: from 8 s (8 atoms, 256 k-points, light settings) to 26 s (16 atoms, 128 k-points, spin-polarised, light settings) on 4 vCPUs (AMD EPYC), summing to 2.1 min.", "r²SCAN single point, 5 runs (spin-polarised): from 15 s (16 atoms, 128 k-points, light settings) to 33 s (32 atoms, 64 k-points, light settings) on 16 vCPUs (AMD EPYC), summing to 1.8 min.", "r²SCAN single point with band energies (16 atoms, 324 k-points, bands at 102 k-points, spin-polarised): 42 s on 16 vCPUs (AMD EPYC).", "r²SCAN single point with density of states (16 atoms, 98 k-points, 784-point k-mesh for the density of states, spin-polarised): 26 s on 16 vCPUs (AMD EPYC).", "r²SCAN+SOC single point with density of states (16 atoms, 98 k-points, 784-point k-mesh for the density of states): 65 s on 16 vCPUs (AMD EPYC).", "Together these used 2.0 vCPU-hours."]}}